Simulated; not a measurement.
{"formula": "NaPuS2", "space_group": "R-3m", "property": "band gap", "method": {"name": "HSE06, without phonons or spin–orbit coupling", "program": "dft", "known_error": "We have no test on such magnets, and in our tests on four magnetic dioxides of actinides HSE06 missed the measured gap by 0.3 eV on average."}, "notes": ["The least direct gap is taken within one spin.", "Spin–orbit coupling, which is left out, splits a partly filled f shell, and may change this gap markedly.", "Coordinates of k are in the reciprocal axes of the conventional cell.", "The remaining notes are on the crystal's structure and ground state.", "A partly filled 5f shell has several states in r²SCAN, and a calculation can end in one that is up to 0.1 eV per atom above the lowest, with another gap and another ranking of the magnetic orders.", "r²SCAN puts the filled 5f levels of plutonium too high and the empty ones too low, so the real gap may be much wider than r²SCAN's.", "r²SCAN can choose the wrong magnetic order, or give one to a crystal that really has none."], "caution": "The crystal's structure or ground state is in some doubt; see the notes after the results.", "structure": {"cell": {"a": 4.096, "c": 19.73}, "sites": [["Na", "3a", 0, 0, 0], ["Pu", "3b", 0, 0, 0.5], ["S", "6c", 0, 0, 0.2437]], "relaxed_in": "r²SCAN", "starting_structure": "a calculated one from the Open Quantum Materials Database"}, "values": {"band_gap_eV": 1.62, "gap_type": "indirect", "valence_top_at": "Γ", "conduction_bottom_at": "zone-boundary point k = (0, 0.5, 1)", "least_direct_gap_eV": 2.32, "least_direct_gap_at": "zone-boundary point k = (0, 0.5, 1)", "band_gap_with_spin_orbit_eV": null}, "ground_state": {"method": "r²SCAN", "program": "dft", "energy_above_hull_meV_per_atom": 0, "band_gap_eV": 0.31, "band_gap_with_spin_orbit_eV": 0.36, "magnetic_order": "ferromagnetic", "kind_of_order_is_decided_in_this_method": false}, "notes_on_the_results": {"notes": ["Both edges belong to the majority spin.", "HSE06 with spin–orbit coupling isn't set up here for magnets. The change that the coupling makes in r²SCAN would leave a gap of 1.67 eV, but what it does to this partly filled shell there needn't hold in HSE06.", "The remaining notes are on the crystal's structure and ground state.", "The ground state's moments on plutonium are the spins alone, without the orbital moments that spin–orbit coupling brings. The real moments on plutonium, and their order, may be quite different, or they may vanish.", "The gap depends on the magnetic order: on the k-points of the final runs in r²SCAN, an order with opposed spins at +6.8 meV per Pu has a gap about 0.6 eV wider than the given order's.", "A distortion to a lower symmetry strains the crystal by up to 0.7%, which is averaged out in the structure that is given."]}, "run_times": {"this_property": ["HSE06 single point with band energies, 2 runs (4 atoms, 75 k-points, bands at 9 k-points, spin-polarised): 76 s to 2.2 min each on 16 vCPUs (Intel Xeon).", "PBEsol+U single point, 2 runs (4 atoms, 30 k-points, spin-polarised): 6 to 11 s each on 4 vCPUs (Intel Xeon).", "PBEsol+U search for the lowest filling of the orbitals (4 atoms, 30 k-points, spin-polarised, light settings): 20 s on 4 vCPUs (Intel Xeon).", "Together these used 58 vCPU-minutes."]}}